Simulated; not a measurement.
{"formula": "Zr2Ir", "space_group": "I4/mcm", "property": "Bader charges", "method": {"name": "r²SCAN, with Bader's analysis of the density", "program": "our DFT code", "known_error": "In our tests on over 100 crystals, our DFT code's and VASP's mean charges of an element differed by 0.01 e in the median, and by about 0.3 e at most, in perchlorates, where our DFT code's match a calculation with all the electrons."}, "notes": ["A Bader charge is not an oxidation state: in a salt it's usually smaller, and in an alloy it also counts how the atoms share the space.", "Our own script averages the atoms' charges, and gives any maximum of the density on a bond between two like atoms of a non-metal or metalloid to those atoms.", "Electrons between the atoms, as in an electride, count as an atom's unless the density has a maximum there.", "The values leave out spin–orbit coupling.", "The remaining notes are on the crystal's structure and ground state.", "A real form can lie above another if it is made at high pressure or temperature. DFT can also misrank two forms, as r²SCAN puts rutile above anatase, and hcp Co above bcc."], "caution": "The crystal's structure or ground state is in some doubt; see the notes after the results.", "values": {"mean_charges_e": {"Zr": 1.17, "Ir": -2.35}, "mean_basin_volumes_Å3": {"Zr": 17.3, "Ir": 26.4}}, "structure": {"cell": {"a": 6.501, "c": 5.779}, "sites": [["Zr", "8h", 0.1735, 0.6735, 0], ["Ir", "4a", 0, 0, 0.25]], "relaxed_in": "r²SCAN", "starting_structure": "a calculated one from the Materials Project"}, "ground_state": {"method": "r²SCAN", "program": "our DFT code", "energy_above_hull_meV_per_atom": 33, "magnetic_order": "none"}, "notes_on_the_results": {"notes": ["The remaining notes are on the crystal's structure and ground state.", "The crystal lies 33 meV per atom above another structure of this formula, one from Alexandria in space group Pnma."]}, "run_times": {"this_property": ["Our DFT code, r²SCAN single point with Bader charges (6 atoms, 9×9×9 k-mesh): 15 s on 4 vCPUs (AMD EPYC)."]}}